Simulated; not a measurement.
{"formula": "CaBiPuO6", "space_group": "P-31c", "property": "relaxed structure and formation energy", "method": {"name": "r²SCAN", "program": "dft", "known_error": "On compounds of Pa to Cm in our tests, with or without rVV10, it missed over 50 measured formation enthalpies by 0.07 to 0.08 eV per atom and 147 volumes by 2.2% on average."}, "notes": ["A learned potential took the relaxation's first steps, and DFT finished it. No distortion of lower symmetry was looked for, except any that an order of spins or orbitals brings, so the crystal may be unstable against one.", "The values with spin–orbit coupling rest on a further run, with no atom moved and the spins started along c. All the others leave it out. With Pa to Cm we haven't tested the coupling's effect on the formation energy against measurement, and it can differ much between functionals and between programs.", "The hull is built from a list of measured and predicted phases of these elements, in the same method. Most of those were relaxed by a learned potential and then loosely by DFT, which in a few left the potential's cell as it was.", "In our tests the cohesive energies of Th to Cm missed by up to 1 eV per atom.", "Without spin–orbit coupling, which lowers free atoms of Tl, Pb, Bi and Po, the cohesive energy is too high.", "The density takes Pu's mass number as 244.", "Our list of phases has no other structure of this formula, so none was compared.", "A partly filled 5f shell has several states in r²SCAN, and a calculation can end in one that is up to 0.1 eV per atom above the lowest, with another gap and another ranking of the magnetic orders.", "The moments on plutonium are the spins alone, without the orbital moment, which opposes the spin and is usually as large or larger. The real moments on plutonium, and their order, may be quite different, or they may vanish.", "Plutonium has no stable isotope, so this crystal is radioactive.", "With spin–orbit coupling a gap in r²SCAN is usually too narrow, so it needn't be nearer the real one than the gap without.", "r²SCAN can choose the wrong magnetic order, or give one to a crystal that really has none."], "caution": "Some of these results are doubtful; see the notes after them.", "values": {"formation_energy_eV_per_atom": -2.274, "energy_above_hull_meV_per_atom": 83, "cohesive_energy_eV_per_atom": 5.01, "band_gap_eV": 1.87, "gap_is_direct": true, "least_direct_gap_eV": 1.87, "density_g_per_cm3": 7.15, "volume_Å3_per_atom": 15.21, "magnetic_order": "ferromagnetic", "kind_of_order_is_decided_in_this_method": false, "net_moment_μB_per_formula_unit": 1.0, "formation_energy_with_spin_orbit_eV_per_atom": -2.286, "band_gap_with_spin_orbit_eV": 1.5, "dimensions_of_bonding": 3, "is_polar": false, "nearest_neighbours_Å": {"Pu–O": 2.01, "Bi–O": 2.34, "Ca–O": 2.42}, "neighbours": {"Ca": "6 O at 2.42 Å [CaO₆ octahedron, angles 84 to 96°]", "Bi": "6 O at 2.34 Å [BiO₆ octahedron, angles 72 to 100°]", "Pu": "6 O at 2.01 Å [PuO₆ octahedron, angles 87 to 93°]", "O": "1 Pu at 2.01 Å, 1 Bi at 2.34 Å and 1 Ca at 2.42 Å"}, "shortest_distances_of_other_pairs_Å": {"Bi–Pu": 3.36}, "lowest_mixture_of_other_formulas": [{"formula": "CaPu3O8", "space_group": "Cmmm", "share_of_atoms": 0.444, "formation_energy_eV_per_atom": -3.32, "structure_is_by_analogy": true}, {"formula": "Ca2Bi2O7", "space_group": "Imma", "share_of_atoms": 0.407, "formation_energy_eV_per_atom": -1.86, "structure_is_by_analogy": true}, {"formula": "BiO2", "space_group": "C2/c", "share_of_atoms": 0.111, "formation_energy_eV_per_atom": -1.1, "structure_is_from": "the Materials Project"}, {"formula": "O2", "space_group": "C2/m", "share_of_atoms": 0.037, "formation_energy_eV_per_atom": -0.028, "structure_is_from": "the Materials Project"}], "energy_above_that_mixture_meV_per_atom": 83}, "structure": {"cell": {"a": 5.812, "c": 9.355}, "sites": [["Ca", "2b", 0, 0, 0], ["Bi", "2c", "1/3", "2/3", 0.25], ["Pu", "2d", "2/3", "1/3", 0.25], ["O", "12i", 0.0427, 0.376, 0.6338]], "relaxed_in": "r²SCAN", "before_relaxation": {"source": "a calculated one from the Alexandria database", "space_group": "P-31c", "cell": {"a": 5.841, "c": 9.6}, "sites": [["Ca", "2b", 0, 0, 0], ["Bi", "2c", "1/3", "2/3", 0.25], ["Pu", "2d", "2/3", "1/3", 0.25], ["O", "12i", 0.0424, 0.3755, 0.6349]]}}, "notes_on_the_results": {"notes": ["Another state ties with parallel spins, which are shown by convention.", "The lowest orders that were compared lie within 1 meV per magnetic atom of each other, so in this method the crystal would order only below about 10 K, if at all, unless other pairs of spins couple more strongly.", "Through its 6 O, Ca shares corners with 6 Bi and 6 Pu. Through its 6 O, Bi shares edges with 3 Pu, and corners with 6 Ca. Through its 6 O, Pu shares edges with 3 Bi, and corners with 6 Ca.", "The formation energy is relative to fcc Ca, rhombohedral Bi, distorted δ-Pu (not its usual form, antiferromagnetic in r²SCAN, unlike the real metal) and O₂ molecules.", "The magnetic order is undecided, since the lowest states are too close to rank with confidence.", "The band gap is direct, at a point near k = (0.46, 0.08, 0.13). Both edges of the gap belong to the majority spin. The conduction bands are as low at M, to within 0.01 eV. r²SCAN puts the filled 5f levels of plutonium too high and the empty ones too low, so the real gap may be much wider than r²SCAN's, as it was by 1.5 to 2 eV in our tests of three dioxides. Here k is in the reciprocal axes of the conventional cell."]}, "run_times": {"relaxation_and_ground_state": ["The learned potential PET-OMat, first guess at the structure, which DFT may not use (18 atoms): 7 s on 4 vCPUs (AMD EPYC).", "r²SCAN single point, 5 runs (18 atoms): from 15 s (48 k-points, light settings) to 49 s (48 k-points, spin-polarised, light settings) on 4 vCPUs (Intel Xeon), summing to 3.2 min.", "r²SCAN single point, 13 runs (spin-polarised): from 23 s (36 atoms, 32 k-points, light settings) to 4.0 min (36 atoms, 96 k-points) on 16 vCPUs (Intel Xeon), summing to 14 min.", "r²SCAN relaxation (18 atoms, 48 k-points, spin-polarised, 5 steps): 57 s on 16 vCPUs (Intel Xeon).", "r²SCAN single point with band energies, 3 runs (18 atoms, 192 k-points, spin-polarised): from 35 s (bands at 21 k-points) to 51 s (bands at 52 k-points) on 16 vCPUs (Intel Xeon), summing to 2.1 min.", "r²SCAN single point with band energies (18 atoms, 24 k-points, bands at 15 k-points, spin-polarised): 66 s on 4 vCPUs (Intel Xeon).", "r²SCAN+SOC single point with band energies, 2 runs (18 atoms, 24 k-points): 75 s (bands at 15 k-points) and 6.2 min (with a search for the band edges over many further k-points) on 16 vCPUs (Intel Xeon).", "Together these used 6.7 vCPU-hours."]}}